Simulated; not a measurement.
{"formula": "BaSiO3", "space_group": "P2_12_12_1", "property": "point defect", "of": {"defect": "N on O's site", "site": ["O", "4a", 0.1771, 0.2794, 0.5434]}, "method": {"name": "r²SCAN supercell at one k-point, searched from several starting structures in PBEsol, relaxed in VASP, given its energies by single points in our DFT code, corrected for its size, and set against HSE06's band edges, with VASP's changes of energy in a larger supercell of 160 atoms", "program": "VASP 6.6.1 for the supercells' structures, with our DFT code for their energies, our DFT code for the band edges and the permittivity, and pydefect 0.10.1 for the correction", "known_error": "Twenty-four acceptors' levels were 0.26 eV from measured ones on average, and mostly too deep; formation energies were 0.5 eV off for Schottky and Frenkel pairs, nearly all in halides, and a like calculation of neutral oxygen vacancies was 0.8 eV off; those tests had no larger supercell, with which 21 acceptors' error fell from 0.22 to 0.16 eV. All those tests but the oxygen vacancies' had VASP's energies for the supercells, and not our DFT code's. The cells weren't relaxed again in our DFT code, which would usually change the energies only slightly. A capture's relaxation and emission peak are more sensitive to that."}, "notes": ["The remaining notes are on the crystal's structure and ground state.", "A real form can lie above another if it is made at high pressure or temperature. DFT can also misrank two forms, as r²SCAN puts rutile above anatase, and hcp Co above bcc.", "The gap in r²SCAN is typically 20 to 30% too narrow, by our tests."], "structure": {"cell": {"a": 4.589, "b": 5.618, "c": 12.475}, "sites": [["Ba", "4a", 0.229, 0.1867, 0.1426], ["Si", "4a", 0.1759, 0.8004, 0.9266], ["O", "4a", 0.1771, 0.2794, 0.5434], ["O", "4a", 0.2408, 0.0762, 0.904], ["O", "4a", 0.2436, 0.6141, 0.8329]], "relaxed_in": "r²SCAN", "starting_structure": "a calculated one from the Materials Project"}, "values": {"host_band_gap_eV": 6.38, "stable_charges": [1, 0, -1], "transition_levels": [{"charges": "+1/0", "above_valence_band_eV": 0.88, "below_conduction_band_eV": 5.5}, {"charges": "0/-1", "above_valence_band_eV": 2.35, "below_conduction_band_eV": 4.03}], "formation_energy_with_fermi_level_at_valence_band_top_eV": {"+1": 1.58, "0": 2.46, "-1": 4.81}, "formation_energy_with_fermi_level_in_mid_gap_eV": 1.62, "growth_for_these_energies": {"favours_the_defect": "most", "chemical_potentials_from_elements_at_0_K_eV": {"N": -1.03, "O": -3.77}, "in_equilibrium_with": ["N₂ gas at 1000 K and 1 bar", "solid Ba₂SiO₄ from the Materials Project", "solid Ba₃Si₆O₁₂N₂ from the Materials Project"]}, "unpaired_electrons": {"+1": 0, "0": 1, "-1": 0}, "capture_of_a_carrier": {"charge_before": 0, "captures": "electron", "zero_phonon_line_eV": 4.03, "relaxation_energy_eV": 1.21, "mean_phonon_energy_meV": 77, "huang_rhys_factor": 15.7, "classical_barrier_to_nonradiative_capture_eV": 1.64, "emission_peak_if_radiative_eV": 2.82, "emission_width_at_300_K_eV": 0.76}}, "ground_state": {"method": "r²SCAN", "program": "our DFT code", "energy_above_hull_meV_per_atom": 15, "magnetic_order": "none"}, "notes_on_the_results": {"notes": ["Charges from +1 to −1 were calculated, in a supercell of 80 atoms whose images lie 10.8 Å apart. There, at one mean-value k-point, away from Γ, VASP relaxed 46 defect structures with PBEsol, and then, with r²SCAN, the best at each charge that the defect held. A relaxation stops, often at its first step in the second functional, once it is predicted to gain under 4 meV more in the first or 8 meV in the second, and that gain is counted. One that runs out of steps may have up to 50 meV left. The size correction (after Kumagai and Oba) uses a static permittivity of 10.3 to 16.2 by axis. Each of three sites of O had its own search through the charges. The numbers here are for the site O1, on which the defect costs least in r²SCAN, to within 0.05 eV, at a charge of 0.", "Aligned by the mean electrostatic potential, HSE06's valence-band top lies 0.80 eV below r²SCAN's, and its conduction-band bottom 0.27 eV above r²SCAN's, whose gap is 5.31 eV with the supercell's settings. Unless it is said below, a deep level stays put while those edges move, so its depth changes by that edge's shift.", "The formation energies and levels are from single points in our DFT code with r²SCAN, at the same k-point, on the structures that VASP relaxed: the perfect cell's and the defect's at charges of +1, 0 and −1. The elements' energies are our DFT code's too, as the chemical potentials are. The structures, the spins, the orbitals that decide which states count, the changes in the larger supercell and the relaxation that follows a capture are VASP's. So are r²SCAN's own gap and band edges above, and the energy by which the perfect crystal traps a carrier, which therefore compares only roughly with the energies here. Any other structure's energy is VASP's, plus the two codes' difference at the nearest of those charges.", "With r²SCAN, VASP also relaxed the states that are stable or nearly so in a larger supercell, of 160 atoms whose images lie 14.5 Å apart, and corrected them likewise. That changed their energies by −0.08 eV at +1, +0.01 eV at 0 and −0.01 eV at −1. The results include those changes, while the structures, the relaxation that follows a capture and any other state's energy are the first cell's. Counting from the valence-band top, the first cell alone gave (+1/0) at 0.80 eV; (0/−1) at 2.37 eV.", "At a charge of −1, it has 2 Si at 1.68 Å, where O had 2 Si at 1.67 Å. At a charge of 0, with one unpaired electron and 64% of the atoms' spin on one N, it has 2 Si at 1.73 Å, where O had 2 Si at 1.67 Å. At a charge of +1, it has 2 Si at 1.69 to 1.76 Å and 1 O at 1.69 Å, where O had 2 Si at 1.67 Å, and lies 0.4 Å off the site, and one O atom has moved 0.8 Å towards the defect's site.", "At a charge of 0 the defect can capture an electron from the conduction-band bottom, which frees 4.03 eV. The atoms then move, by 3.3 amu^½ Å in mass-weighted distance, and give 1.21 eV to phonons, so the emission peaks at 2.82 eV. Of that relaxation, 0.45 eV is the correction for the cell's size, mostly for the ions' polarisation beyond it. The motion and its forces are only those within the cell. By the forces that set off that motion, the phonons' mean energy is 77 meV, and so the Huang–Rhys factor is 16. That makes the band 0.72 eV wide at half its height in the cold, and 0.76 eV at 300 K. The two states' parabolas cross 1.6 eV up, which is the classical barrier to capture without light. Any error in HSE06's gap passes into these energies. Stiff modes rule the phonons' mean energy, so the Huang–Rhys factor is a lower bound. In our tests in GaN, this method's emission peaks were 0.15 to 0.9 eV too low.", "The levels on the other sites are only for information, and are from r²SCAN's energies in the first supercell, counted from HSE06's valence-band top. On O3 it costs 0.97 eV more in mid-gap, and has (+1/0) at 1.65 eV; (0/−1) at 2.99 eV. On O2 it costs 0.99 eV more in mid-gap, and has (+1/0) at 1.63 eV; (0/−1) at 3.04 eV.", "N₂ and O₂ are taken as no richer than at 1000 K and 1 bar, and all else is at 0 K. With the Fermi level less than 1.56 eV below the conduction-band bottom its energy is below zero, so it would form until it had pushed the Fermi level back.", "By this method, the last hole at a charge of +1 is bound hardly more deeply, if at all, than one that traps itself in the perfect crystal, which gains 0.98 eV with its self-interaction avoided. So it may belong or pass to the host, and that charge may not be stable. Only the nearest neighbours are listed, so longer bonds may be left out. An element's sites are numbered in the order in which the structure lists them. HSE06 often makes so wide a gap too narrow, by a few tenths of an eV or, in the widest, by over 2 eV, so levels may lie further from one edge or both than is given, and one just inside the true gap may be missed. The edges' error also passes into the formation energies of charged states, and of those with a shallow or localised carrier.", "The remaining notes are on the crystal's structure and ground state.", "The crystal lies 15 meV per atom above another structure of this formula, one from the Materials Project in space group C2/c."]}, "run_times": {"this_property": ["Our DFT code, r²SCAN single point, 5 runs: from 8 s (20 atoms, 32 k-points) to 85 s (80 atoms, 1 k-point, spin-polarised) on 4 vCPUs, summing to 3.8 min.", "Our DFT code, HSE06 single point with band energies (20 atoms, 18 k-points, bands at 7 k-points): 71 s on 16 vCPUs (AMD EPYC 9R45).", "Our DFT code, r²SCAN single point with band energies (20 atoms, 64 k-points, bands at 4 k-points): 16 s on 4 vCPUs (Intel Xeon 6975P-C).", "Our DFT code, r²SCAN DFPT Γ-point phonons, permittivity and Born charges with their ground state (20 atoms, 32 k-points, further k-points of its own for the field's response): 47 s on 16 vCPUs (AMD EPYC).", "pydefect, finite-size charge corrections, 45 runs: 2 to 5 s each on 4 vCPUs, summing to 2.5 min.", "Its runs, timed or not, include those on the perfect crystal, and any on an element, but not those behind its hull of competing phases."]}}